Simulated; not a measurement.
{"formula": "KAg2F3", "space_group": "Cmc2_1", "property": "refractive index and optical absorption", "method": {"name": "r²SCAN by independent particles, moved to HSE06's gap, without excitons, local fields, phonons or spin–orbit coupling", "program": "dft", "known_error": "In our tests on 54 crystals with direct gaps over 1.2 eV, it missed the refractive index measured below the gap by 3% on average, while Abbe numbers were about a quarter too high, and absorption near the edge was often only half the measured."}, "notes": ["The onsets share the error of HSE06's gap. In our tests on 80 compounds of Cu or Ag, HSE06 missed the measured gap by 0.35 eV on average, and was usually too narrow.", "The remaining notes are on the crystal's structure and ground state.", "r²SCAN puts Cu's and Ag's filled d levels too high, so such a compound's gap is typically 1 to 2 eV too narrow, and can close."], "caution": "Some of these results are doubtful; see the notes after them.", "structure": {"cell": {"a": 12.104, "b": 5.411, "c": 5.786}, "sites": [["K", "4a", 0, 0.1655, 0], ["Ag", "8b", 0.1868, 0.3711, 0.4984], ["F", "4a", 0, 0.3467, 0.4963], ["F", "8b", 0.1685, 0.0011, 0.749]], "relaxed_in": "r²SCAN", "starting_structure": "a calculated one from the Alexandria database"}, "values": {"refractive_index_at_long_wavelengths": 1.72, "electronic_permittivity": 2.96, "refractive_index_at_589_nm": 1.76, "refractive_index_at_589_nm_by_polarisation": {"along a": 1.76, "along b": 1.77, "along c": 1.74}, "birefringence_at_long_wavelengths": 0.025, "birefringence_at_589_nm": 0.028, "abbe_number": null, "onset_of_direct_absorption_at_1_per_μm_eV": 3.52, "onset_above_band_gap_eV": 1.06, "onset_of_direct_absorption_at_10_per_μm_eV": 4.59, "direct_absorption_at_589_nm_per_μm": 0, "efficiency_of_an_ideal_solar_cell_0.5_μm_thick_by_direct_absorption_percent": 1.7}, "ground_state": {"method": "r²SCAN", "program": "dft", "energy_above_hull_meV_per_atom": 42, "magnetic_order": "none"}, "notes_on_the_results": {"notes": ["Every transition is moved up by 1.28 eV, which makes the least direct gap 2.52 eV, as in HSE06. The band gap in HSE06 is 2.46 eV, and without phonons nothing is absorbed between the two.", "The transition across r²SCAN's least direct gap, at Γ, is forbidden or nearly so: its Kane energy 2|p|²/m is under 0.01 eV. The first transition at that point whose mean Kane energy is 1 eV or more lies 2.87 eV higher.", "Direct absorption that is under 1 per μm, but can still matter in a thick piece, begins at the least direct gap of 2.52 eV.", "Some polarisation reaches 1 per μm at 3.36 eV, and at 3.78 eV all of them do, a spread of 0.42 eV. By axis, it is first reached at 3.53 eV along a, 3.78 eV along b and 3.36 eV along c.", "Up to 10 eV, the mean ε₂, smoothed by 0.1 eV, has peaks of 1.9 at 7.1 eV and 2.0 at 9.5 eV.", "The mean index rises by 0.0311 from 656 to 486 nm, for an Abbe number of 24.3, which doesn't count, since the crystal absorbs at or near those wavelengths.", "Sunlight (AM1.5G) offers 6.7 mA/cm² above the band gap of 2.46 eV, of which a film 500 nm thick on a mirror, with no reflection at its front, absorbs 0.9 by direct transitions. With only the radiative loss of a perfect absorber with that gap, a film's efficiency would be 1.7%. That is as uncertain as the absorption near the edge.", "The shift exceeds the gap that it corrects, so the strength of the absorption near the edge is uncertain.", "The remaining notes are on the crystal's structure and ground state.", "The crystal's relaxation moved far from the starting structure.", "The crystal's structure is within 0.1 Å of space group Cmcm."]}, "run_times": {"this_property": ["HSE06 single point with band energies (12 atoms, 90 k-points, bands at 4 k-points): 52 s on 16 vCPUs (Intel Xeon).", "r²SCAN single point with independent-particle optics (12 atoms, 96 k-points, 48-point k-mesh for the optics, 108 bands, k·p interpolation between the k-points): 58 s on 4 vCPUs (Intel Xeon).", "r²SCAN single point with independent-particle optics (12 atoms, 96 k-points, 1 k-point for the optics, 17 empty bands): 36 s on 4 vCPUs (Intel Xeon).", "Together these used 20 vCPU-minutes."]}}